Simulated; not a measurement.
{"formula": "Cr2CoIr", "space_group": "I4/mmm", "property": "Mössbauer parameters", "of": {"nucleus": "193Ir"}, "method": {"name": "r²SCAN", "program": "dft", "known_error": "These runs use the DFT code's usual PAW data, as the ground state did."}, "notes": ["The hyperfine field rests on the calculated magnetic order, leaves out its orbital and dipolar parts, which can be as large, and isn't given as a value. It has hardly been tested at this nucleus, and may be several times off.", "Spin–orbit coupling is left out, which can move the gradients at and beside Ir. In our tests it moved some heavy elements' by next to nothing, and Bi's in Bi₂Se₃ by over half.", "The gradients are those of the magnetic state, whose order, uneven filling of the orbitals or slight distortion can give a site a gradient or an asymmetry that the structure's symmetry forbids.", "The remaining notes are on the crystal's structure and ground state.", "r²SCAN puts the magnetic metals Cr, Fe and Co too low in energy beside many of their compounds, so one that has been made can seem unstable, most of all where that element is among its competing phases.", "r²SCAN can give a metal moments that are too large, or that the real one lacks, and can choose the wrong order.", "r²SCAN's large moments on Cr made several metals' volumes over 5% too large in our tests."], "caution": "The crystal's structure or ground state is in some doubt; see the notes after the results.", "values": {"sites": {"Ir": {"isomer_shift_mm_per_s": 1.42, "quadrupole_splitting_mm_per_s": 1.03, "Vzz_1e21_V_per_m2": 6.5, "asymmetry": 0.39, "Vzz_axis": "at right angles to c", "contact_hyperfine_field_T": null}}}, "structure": {"cell": {"a": 3.652, "c": 7.689}, "sites": [["Cr", "4d", 0, 0.5, 0.25], ["Co", "2a", 0, 0, 0], ["Ir", "2b", 0, 0, 0.5]], "relaxed_in": "r²SCAN", "starting_structure": "a calculated one from the Alexandria database"}, "ground_state": {"method": "r²SCAN", "program": "dft", "energy_above_hull_meV_per_atom": 102, "magnetic_order": "antiferromagnetic"}, "notes_on_the_results": {"notes": ["The parameters are for atoms at rest. Velocities are for the γ ray of 73 keV. The splitting has the sign of eQVzz, for the ground level's tabulated quadrupole moment Q of +751 mb (Stone, IAEA, INDC(NDS)-0833, 2021).", "At Ir the calculation gives a contact hyperfine field of size 8.7 T.", "By Löwdin's projections in the DFT code, Ir's d orbitals hold 8.02 electrons, and dxy + dx²−y² − (dxz + dyz)/2 − dz² is 0.00, with z along the axis of Vzz. These counts move charge from anions to cations, so they compare only between sites with like neighbours, and to about 0.03 electron. A positive imbalance makes Vzz more positive, but uneven p orbitals, which aren't counted, often outweigh it.", "The isomer shift is against Ir metal, from the density at the nucleus by a straight line that is fitted to the measured shifts of 7 sites. So few sites make the known error itself unsure, and five of them are complex ions, which we calculated in salts of our own choice.", "The remaining notes are on the crystal's structure and ground state.", "In its magnetic order, a distortion strains the crystal by up to 2.2% and shifts atoms by up to 0.02 Å, which is averaged out in the structure that is given."]}, "run_times": {"this_property": ["r²SCAN single point with electric field gradients (8 atoms, 3,808 k-points, spin-polarised): 94 s on 16 vCPUs (Intel Xeon).", "r²SCAN single point with electric field gradients on a coarser k-mesh as a check (8 atoms, 1,890 k-points, spin-polarised): 54 s on 16 vCPUs (Intel Xeon).", "r²SCAN single point (8 atoms, 880 k-points, spin-polarised): 54 s on 16 vCPUs (AMD EPYC).", "Together these used 54 vCPU-minutes."]}}